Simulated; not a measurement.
{"formula": "HfPdGa", "space_group": "P6_3/mmc", "property": "plasma frequency and Fermi velocity", "method": {"name": "r²SCAN", "program": "The DFT code and BoltzTraP2 26.3.1", "known_error": "In our tests on 28 metals, its plasma frequencies missed the measured ones by 13% in the median and were mostly too high, most of all in the magnets Fe and FeSn, at 1.7 and 2.6 times the measured."}, "notes": ["The sums over the Fermi surface are at 300 K, without spin–orbit coupling. The plasma frequency is Drude's, unscreened. All electrons are taken to have one mean free path λ, which isn't calculated. Correlations that make electrons heavier are left out.", "These are the figures of the magnetic order that is given, and can change much with that order."], "caution": "Some of these results are doubtful; see the notes after them.", "structure": {"cell": {"a": 4.447, "c": 5.883}, "sites": [["Hf", "2a", 0, 0, 0], ["Pd", "2c", "1/3", "2/3", 0.25], ["Ga", "2d", "1/3", "2/3", 0.75]], "relaxed_in": "r²SCAN", "starting_structure": "a calculated one from the Alexandria database"}, "values": {"plasma_frequency_eV": 4.08, "rms_fermi_velocity_1e5_m_per_s": 5.17, "resistivity_times_mean_free_path_1e-16_ohm_m2": 16.5, "lowest_plasma_frequency_eV": 3.74, "highest_plasma_frequency_eV": 4.69, "resistivity_times_mean_free_path_along_best_axis_1e-16_ohm_m2": 11.5, "resistivity_times_mean_free_path_along_worst_axis_1e-16_ohm_m2": 21.0}, "ground_state": {"method": "r²SCAN", "program": "dft", "energy_above_hull_meV_per_atom": 54, "magnetic_order": "antiferromagnetic", "kind_of_order_is_decided_in_this_method": false}, "notes_on_the_results": {"notes": ["The plasma frequency is 3.74 eV in the ab plane and 4.69 along c, with a root mean square of 4.08. On their own k-mesh, these sums have 0.40 states per eV and atom at the Fermi level.", "The resistivity times λ is 21.0 × 10⁻¹⁶ Ω m² in the ab plane and 11.5 along c, with a harmonic mean of 16.5.", "These figures aren't quite converged: between the two densest k-meshes that were used, the lowest, the middle and the highest plasma frequency differ by 0.03, 0.01 and 0.24 eV, and their root mean square by 3%.", "A check of the slopes at some points suggests that the interpolation makes the plasma frequency about 4% too low.", "The remaining notes are on the crystal's structure and ground state.", "The crystal lies 54 meV per atom above another structure of this formula, one built by analogy with a form of HfPdGe, in space group P2_1/m.", "Another structure of this formula, a measured one (COD 8102958) in space group P-62c, lies 49 meV per atom below the crystal.", "The magnetic order is undecided, since the lowest states are too close to rank with confidence. Only some starts reach its moments, and DFT often gives such a metal moments that the real one lacks, so this one's may not be real."]}, "run_times": {"this_property": ["r²SCAN single point with band energies, 33 runs (12 atoms, 864 k-points, spin-polarised): from 91 s (bands at 77 k-points) to 5.9 min (bands at 575 k-points) on 16 vCPUs, summing to 2.3 h.", "BoltzTraP2, band interpolation and Boltzmann transport, 4 runs (12 atoms, 16 bands): from 8 s (77 irreducible k-points) to 23 s (1,272 irreducible k-points) on 4 vCPUs (AMD EPYC), summing to 54 s.", "BoltzTraP2, band interpolation and Boltzmann transport, 2 runs (12 atoms, 16 bands): 46 s (3,449 irreducible k-points) and 5.5 min (9,358 irreducible k-points) on 32 vCPUs.", "Together these used 39 vCPU-hours."]}}